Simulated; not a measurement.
{"formula": "Zn2FeTeO6", "space_group": "P1", "property": "magnetic ground state among collinear orders", "method": {"name": "r²SCAN+U (U = 2.5 eV on Fe)", "program": "dft", "known_error": "On oxides and halides with a U in our tests, it told rightly whether a magnet has a net moment or is an antiferromagnet in 158 of 184, missed measured ordered moments by 0.3 μB on average, and gave an order to 10 of 11 that really have none. Its competing phases and elements may have used one too. Put on one zero, their energies agreed within 0.13 meV per atom in nine of ten, but about one magnetic run in fifty ended in another state."}, "notes": ["The moments are spins alone, and a site's is that within a sphere whose radius is about 0.4 of its atom's shortest bond.", "The values with spin–orbit coupling rest on a further run, with no atom moved and the spins started along c. All the others leave it out.", "In our tests on oxides, the gap in r²SCAN with a U missed measured ones by 0.5 eV on average, and was about as often too wide as too narrow."], "caution": "Some of these results are doubtful; see the notes after them.", "structure": {"cell": {"a": 5.176, "b": 5.209, "c": 5.504, "alpha": 117.28, "beta": 91.23, "gamma": 119.25}, "sites": [["Zn", "1a", 0, 0, 0], ["Zn", "1a", 0.498, 0.9898, 0.4846], ["Fe", "1a", 0.2803, 0.5524, 0.8333], ["Te", "1a", 0.7881, 0.5673, 0.3566], ["O", "1a", 0.0412, 0.4496, 0.1406], ["O", "1a", 0.1621, 0.0302, 0.6164], ["O", "1a", 0.4153, 0.0996, 0.1469], ["O", "1a", 0.5868, 0.7402, 0.6212], ["O", "1a", 0.6809, 0.7222, 0.135], ["O", "1a", 0.8859, 0.451, 0.6206]], "relaxed_in": "r²SCAN+U (U = 2.5 eV on Fe)", "starting_structure": "a calculated one from the Alexandria database"}, "values": {"magnetic_order": "antiferromagnetic", "kind_of_order_is_decided_in_this_method": true, "net_moment_μB_per_formula_unit": 0.0, "site_moments_μB": {"Fe": [3.42, -3.42]}, "with_spin_orbit": {"sizes_of_spin_moments_μB": {"Fe": 3.42}}, "without_it_on_the_same_k_points": {"sizes_of_spin_moments_μB": {"Fe": 3.42}}, "list_of_orders": [{"order": "the ground state's order (spins opposed in all of the Fe–Fe pairs at 5.18 Å, all at 5.21 Å, none at 5.25 Å, all at 5.51 Å and none at 5.58 Å)", "energy_meV_per_magnetic_atom": -3.0}, {"order": "spins opposed in none of the Fe–Fe pairs at 5.18 Å, all at 5.21 Å, all at 5.25 Å, half at 5.51 Å and all at 5.58 Å", "energy_meV_per_magnetic_atom": -2.7}, {"order": "spins opposed in none of the Fe–Fe pairs at 5.18 Å, none at 5.21 Å, none at 5.25 Å, all at 5.51 Å and all at 5.58 Å", "energy_meV_per_magnetic_atom": -2.2}, {"order": "spins opposed in all of the Fe–Fe pairs at 5.18 Å, none at 5.21 Å, all at 5.25 Å, half at 5.51 Å and none at 5.58 Å", "energy_meV_per_magnetic_atom": -1.3}, {"order": "parallel spins", "energy_meV_per_magnetic_atom": 0}]}, "ground_state": {"method": "r²SCAN+U", "program": "dft", "energy_above_hull_meV_per_atom": 61}, "notes_on_the_results": {"notes": ["By their coarse meshes of k-points, the list's energies can be several meV off.", "Spins are opposed in all of the Fe–Fe pairs at 5.18 Å and in all at 5.21 Å. The spins form alternating (1 −1 1) layers, 3.7 Å apart.", "This is the lowest state found from nine collinear starts. The list's distances and energies, per Fe, are from rougher runs with fewer k-points, on the structure relaxed from parallel spins. With the full k-points, and relaxed only where that promised a gain, this state lies 3.0 meV per Fe below parallel spins. Relaxing this order promised next to no gain, so its structure is the one to which the parallel start relaxed. The list leaves out further states, from −1.1 up.", "The electrons with a U may settle in several states, and this is the lowest that a search found in this cell."]}}